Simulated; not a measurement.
{"formula": "PbReO4Cl", "space_group": "Pmn2_1", "property": "Seebeck coefficient against doping and temperature", "of": {"carriers": "electrons"}, "method": {"name": "Boltzmann equation at a constant relaxation time, on r²SCAN's bands with spin–orbit coupling", "program": "The DFT code and BoltzTraP2 26.3.1", "known_error": "In our only tests with gaps over 1 eV in r²SCAN, on three oxides and TiCoSb, whose gaps reach 2.2 eV, it fell short of all 14 measured coefficients, typically by a third. Our checks add no k-points between the lines that a note describes, so a value can occasionally be off by several times what they show, above all where many bands cross near an edge, as in a supercell."}, "notes": ["Each mass is that of one parabolic band with as many electrons and the same conductivity or Seebeck coefficient.", "The values without an axis are for grains of all orientations side by side.", "While one sign of carrier conducts, the coefficient depends on how the relaxation time changes with energy, and not on its length. The second set of values has scattering in proportion to the density of states, which in doped crystals missed measurements by more, nearly always falling short, and sometimes had the wrong sign.", "The highest power factor is sought among the dopings of 10¹⁷ to 10²¹ per cm³ that give the coefficient the carriers' own sign, and leave the Fermi level within 0.5 eV of the gap.", "Doping only moves the Fermi level in the static crystal's bands, which is crude at 10²¹ per cm³. Phonon drag and polarons are left out, and whether the crystal can be so doped or so heated isn't calculated.", "The remaining notes are on the crystal's structure and ground state.", "The gap in r²SCAN is typically 20 to 30% too narrow, by our tests.", "With spin–orbit coupling a gap in r²SCAN is usually too narrow, so it needn't be nearer the real one than the gap without."], "values": {"net_doping_per_cm3": [1e+18, 1e+19, 1e+20, 1e+21], "seebeck_coefficient_microvolt_per_K": {"300 K": [-708, -510, -312, -118], "600 K": [-761, -562, -364, -165], "900 K": [-786, -587, -389, -188]}, "seebeck_coefficient_with_scattering_by_density_of_states_microvolt_per_K": {"300 K": [-670, -472, -278, -107], "600 K": [-750, -551, -354, -161], "900 K": [-779, -580, -382, -183]}, "seebeck_coefficient_by_axis_microvolt_per_K": {"a": {"300 K": [-711, -513, -315, -122], "600 K": [-764, -566, -367, -168], "900 K": [-787, -588, -390, -188]}, "b": {"300 K": [-687, -489, -291, -95], "600 K": [-739, -541, -342, -143], "900 K": [-768, -570, -372, -172]}, "c": {"300 K": [-733, -535, -336, -133], "600 K": [-776, -577, -378, -177], "900 K": [-807, -608, -410, -211]}}, "conductivity_over_relaxation_time_1e18_per_ohm_m_s": {"300 K": [0.0088, 0.087, 0.86, 7.5], "600 K": [0.0066, 0.066, 0.65, 5.9], "900 K": [0.0052, 0.052, 0.52, 4.7]}, "conductivity_over_relaxation_time_by_axis_1e18_per_ohm_m_s": {"a": {"300 K": [0.019, 0.19, 1.9, 17], "600 K": [0.015, 0.15, 1.5, 14], "900 K": [0.012, 0.12, 1.2, 11]}, "b": {"300 K": [0.0051, 0.051, 0.5, 3.8], "600 K": [0.0032, 0.032, 0.32, 2.7], "900 K": [0.0023, 0.023, 0.23, 2.0]}, "c": {"300 K": [0.0018, 0.018, 0.19, 1.8], "600 K": [0.0016, 0.016, 0.16, 1.5], "900 K": [0.0014, 0.014, 0.14, 1.3]}}, "fermi_level_above_the_conduction_band_bottom_eV": {"300 K": [-0.15, -0.09, -0.03, 0.05], "600 K": [-0.36, -0.24, -0.12, 0.02], "900 K": [-0.58, -0.4, -0.22, -0.03]}, "conductivity_mass_in_electron_masses": {"300 K": [3.2, 3.2, 3.3, 3.8], "600 K": [4.3, 4.3, 4.3, 4.8], "900 K": [5.4, 5.4, 5.4, 6.0]}, "seebeck_mass_in_electron_masses": {"300 K": [5.3, 5.3, 5.2, 4.4], "600 K": [4.0, 4.0, 3.9, 3.5], "900 K": [3.2, 3.2, 3.2, 2.9]}, "highest_power_factor_over_relaxation_time_1e10_W_per_m_K2_s": {"300 K": 13, "600 K": 16, "900 K": 17}, "doping_at_that_power_factor_per_cm3": {"300 K": 5e+20, "600 K": 8e+20, "900 K": 9e+20}, "seebeck_coefficient_at_that_power_factor_microvolt_per_K": {"300 K": -179, "600 K": -188, "900 K": -195}, "gap_of_these_bands_eV": 3.48}, "structure": {"cell": {"a": 5.718, "b": 9.446, "c": 4.516}, "sites": [["Pb", "2a", 0, 0.1774, 0], ["Re", "2a", 0, 0.6301, 0.0079], ["O", "2a", 0, 0.4559, 0.8926], ["O", "2a", 0, 0.6291, 0.3868], ["O", "4b", 0.2483, 0.2807, 0.3981], ["Cl", "2a", 0, 0.9632, 0.4337]], "relaxed_in": "r²SCAN", "starting_structure": "a measured one from the Crystallography Open Database"}, "ground_state": {"method": "r²SCAN", "program": "dft", "energy_above_hull_meV_per_atom": 0, "magnetic_order": "none"}, "notes_on_the_results": {"notes": ["The bands have a gap of 3.48 eV, against a gap of 3.78 eV without spin–orbit coupling.", "Within 0.3 eV of their bottom, the conduction bands have minima at a point near k = (0.32, 0, 0.02) (2 valleys, in one spin–orbit branch), at a point near k = (0.38, 0, 0.5) (2 valleys, in one spin–orbit branch, 0.04 eV higher), at a point near k = (0.38, 0.5, 0.26) (4 valleys, in one spin–orbit branch, 0.08 eV higher), at the zone-boundary point k = (0.5, 0.5, 0.5) (one valley, in one spin–orbit branch, 0.25 eV higher) and further off at other points. Here k is in the reciprocal axes of the conventional cell. Valleys with a barrier of under 15 meV between them count as one. Where the coupling parts the spins, a valley that is named for a point may lie beside it. Where two bands cross, the interpolation can make the crossing look like a valley.", "The sums count the calculated bands' states within 1.2 eV of the band edges, with BoltzTraP2's limit on the Fermi function's argument (fd._FD_XMAX) set to 60. For the second set, our script finds the mean squared velocity at each energy in bins of 0.005 meV, on up to eight randomly shifted k-meshes.", "BoltzTraP2 interpolated the bands from 499 k-points that symmetry leaves distinct, and misses further points near the edges by about 1 meV. The crystal's lattice planes lie up to 9.4 Å apart, so each k-point near a band edge was put on a line of 12 across the zone, at right angles to those planes. As a check, the sums were repeated with lines of half as many, and with a Fourier series that is smoother from one line to the next, each time with other random shifts. That changes the given tables of Seebeck coefficients and conductivities by 3% or less, with a coefficient's size taken as at least 86 μV/K and at most 500."]}, "run_times": {"this_property": ["r²SCAN+SOC single point with band energies, 3 runs (14 atoms, 40 k-points): from 16 s (bands at 15 k-points) to 52 s (bands at 182 k-points) on 16 vCPUs (AMD EPYC), summing to 87 s.", "r²SCAN+SOC single point with band energies, 2 runs (14 atoms, 40 k-points, bands at 156 k-points): 2.1 to 2.3 min each on 16 vCPUs (Intel Xeon).", "BoltzTraP2, band interpolation and Boltzmann transport, 3 runs (14 atoms, 32 bands): from 46 s to 56 s (both of those: 499 irreducible k-points) on 4 vCPUs (AMD EPYC), summing to 2.5 min.", "BoltzTraP2, band interpolation and search for valleys (14 atoms, 32 bands, 193 irreducible k-points): 3 s on 4 vCPUs (AMD EPYC).", "Together these used 1.8 vCPU-hours."]}}